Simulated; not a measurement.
{"formula": "YScSbSe", "space_group": "R3m", "property": "optical response and colour of a metal", "method": {"name": "r²SCAN+rVV10", "program": "dft", "known_error": "In our tests on 21 metals, its reflectance near 633 nm missed the measured one by 4 percentage points in the median, but by 19 to 28 in copper, TiN and AuAl₂, and in an earlier test by 38 in VN."}, "notes": ["The spectrum is that of independent particles, without local fields or spin–orbit coupling. The free electrons' damping isn't calculated, but taken as 0.1 eV. The transitions between bands are smeared by 0.1 eV, and their lifetimes, which would smooth peaks and dips, are left out.", "A reflectance is a flat surface's at normal incidence, and the colour is that of its mirror reflection in daylight. They and ε are means over polarisations. The film is free-standing and has that mean ε, and the sunlight is AM1.5G. The sphere is far smaller than the wavelength, and a value for a range is a mean over photon energy.", "These are the figures of the magnetic order that is given, and can change much with that order. The plasma energy and colour can be far off if the moments are false.", "The lowest plasmon is taken as the first energy at which ε₁ rises through zero with an ε₂ under 2, or under 5 if that zero is sharp. The strongest peak of energy loss can lie far higher. Over 8 eV ε₁ often grazes zero, so the plasmon can be many eV wide, and another zero could have counted. Its energy hasn't been tested against measurement."], "caution": "The crystal's structure or ground state is in some doubt; see the notes after the results.", "values": {"unscreened_plasma_energy_of_free_electrons_eV": 2.48, "least_unscreened_plasma_energy_over_polarisations_eV": 2.0, "polarisation_of_plasmon_and_onset": "across c", "lowest_plasmon_eV": 15.96, "interband_onset_eV": 0.49, "reflectance_percent": {"450 nm": 35, "550 nm": 39, "633 nm": 39, "650 nm": 39}, "permittivity_at_633_nm": {"ε1": 5.8, "ε2": 11}, "interband_ε2": {"0.5 eV": 1.5, "0.75 eV": 10, "1 eV": 17, "1.25 eV": 18, "1.5 eV": 15, "2 eV": 12, "3 eV": 8.6, "5 eV": 8.5}, "colour_CIELAB": {"L*": 69, "a*": -2, "b*": 4, "C*": 5}, "sunlight_absorbed_by_an_opaque_piece_percent": 59, "daylight_through_a_10_nm_film_percent": 37, "width_of_hyperbolic_range_eV": 0.06, "absorption_of_a_small_sphere_in_water_um2_per_um3": {"400 to 700 nm": 16, "700 to 1350 nm": 6.1}, "mean_interband_ε2_from_800_to_2500_nm": 14}, "structure": {"cell": {"a": 4.025, "c": 21.189}, "sites": [["Y", "3a", 0, 0, 0], ["Sc", "3a", 0, 0, 0.1774], ["Sb", "3a", 0, 0, 0.7614], ["Se", "3a", 0, 0, 0.581]], "relaxed_in": "r²SCAN+rVV10", "starting_structure": "a calculated one from the Alexandria database"}, "ground_state": {"method": "r²SCAN+rVV10", "program": "dft", "energy_above_hull_meV_per_atom": 104, "magnetic_order": "ferromagnetic", "kind_of_order_is_decided_in_this_method": false}, "notes_on_the_results": {"notes": ["The free electrons' plasma energy is 2.48 eV (2.7 across c and 2.0 along c). The plasmon is given for light polarised across c, where the crystal conducts best. That polarisation's ε₁ first rises through zero at 0.54 eV, but with an ε₂ of 6.6 that is too damped to count as a plasmon. The lowest zero that is sharp, or has little loss, is the plasmon at 15.96 eV.", "Up to 8 eV, the mean ε₂ of the transitions between bands has a local peak of 19 at 1.2 eV. For light polarised across c, the ε₂ of the transitions between bands first reaches 1 at 0.49 eV. A clear window, in which it stays under 1 just above the plasmon, is looked for only where the plasmon lies under 5 eV.", "At 633 nm, depending on the polarisation, it reflects 38% across c and 40% along c, a contrast of 2 points.", "The absorption of a small sphere of it in water has no strong, clear peak between 0.5 and 5 eV, but rises to 45 μm² per μm³ by 5 eV. The sphere's plasmon needs ε₁ near −3.5 and a small ε₂.", "From 0.42 eV to 0.48 eV the crystal is hyperbolic: ε₁ is negative for one polarisation and positive for another, and in both larger in size than ε₂. The loss matters least at 0.44 eV, where ε is −14 + 8.4i across c and 8.7 + 5.0i along c. Its lower end is set by the positive ε₁, and just beyond it ε is 5.0 + 5.8i along c. Its upper end is set by the negative ε₁, and just beyond it ε is −5.9 + 6.9i across c.", "The remaining notes are on the crystal's structure and ground state.", "The magnetic order is undecided, since a rougher run with opposed spins, which are slight within the atomic spheres, ended near or below parallel spins and wasn't followed up. DFT often gives a metal weak moments that the real one lacks, so this one's may not be real."]}, "run_times": {"this_property": ["r²SCAN+rVV10 single point with independent-particle optics (4 atoms, 2,704 k-points, 1,352-point k-mesh for the optics, 66 bands, k·p interpolation between the k-points, spin-polarised): 37 s on 16 vCPUs (AMD EPYC)."]}}